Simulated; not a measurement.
{"formula": "YbB6", "space_group": "Pm-3m", "property": "relaxed structure and ground state", "method": {"name": "PBEsol", "program": "VASP 6.6.1", "in_general": "The crystal is relaxed with density functional theory in VASP, a plane-wave PAW code, using PBEsol, a GGA functional, with spin. DFT starts from a learned potential's guess (PET-MAD or PET-OMat) where that lies near the starting structure, and from the starting structure too where the guess goes far. A few collinear magnetic orders are tried wherever a moment survives, and the relaxation keeps the starting symmetry unless such an order lowers it. All this is at 0 K, for perfectly ordered crystals, without zero-point energy, spin–orbit coupling, a Hubbard U or long-range dispersion forces. VASP gives the energies, forces and stresses, and our own optimiser moves the atoms and the cell, with the stress corrected for the finite cutoff."}, "notes": ["Yb's 4f electrons are in the valence. Functionals often place such levels poorly, and we haven't tested PBEsol on them."], "structure": {"cell": {"a": 4.097}, "sites": [["Yb", "1a", 0, 0, 0], ["B", "6f", 0.2, 0.5, 0.5]], "relaxed_in": "PBEsol", "starting_structure": "a calculated one from the Materials Project", "before_relaxation": {"space_group": "Pm-3m", "cell": {"a": 4.128}, "sites": [["Yb", "1a", 0, 0, 0], ["B", "6f", 0.2014, 0.5, 0.5]]}}, "values": {"volume_Å3_per_atom": 9.82, "density_g_per_cm3": 5.75, "formation_energy_eV_per_atom": -0.398, "band_gap_eV": 0.0, "magnetic_order": "none"}, "notes_on_the_results": {"notes": ["Relaxed YbB₆: space group Pm-3m, 7 atoms in the primitive cell, 9.82 Å³ per atom, 5.75 g/cm³", "Neighbours: Yb has 24 B at 3.01 Å. B has 5 B (1 at 1.64 and 4 at 1.74 Å) and 4 Yb at 3.01 Å.", "Formation energy: −0.398 eV per atom, from fcc Yb (space group Fm-3m) and α-rhombohedral B (space group R-3m).", "Magnetism: no moments survive from a start with parallel spins.", "Band gap (PBEsol): none, as the valence and conduction bands overlap, by at least 0.04 eV. The density of states at the Fermi level, averaged over about 0.1 eV, is 0.27 per eV per atom."]}, "run_times": {"this_calculation": ["VASP, PBEsol single point, 3 runs (7 atoms): from 12 s (432 k-points) to 20 s (5×5×5 k-mesh, spin-polarised, light settings) on 16 vCPUs, summing to 45 s.", "The learned potential PET-OMat, finite-difference Hessian to precondition DFT's relaxation (7 atoms): 18 s on 4 vCPUs (Intel Xeon).", "VASP, PBEsol relaxation (7 atoms, 128 k-points, 3 steps): 25 s on 16 vCPUs (Intel Xeon).", "VASP, PBEsol single point with band energies (7 atoms, 686 k-points, bands at 339 k-points): 60 s on 16 vCPUs (AMD EPYC).", "Together these used 36 vCPU-minutes."]}}